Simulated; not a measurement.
{"material": "amorphous Y₀.₇Pr₀.₃O₁.₅ on monolayer MoS₂", "family": "amorphous insulators on monolayer channels", "design": {"channel": "MoS2", "host": "Y", "guest": "Pr", "share": 0.3, "nitrogen": 0}, "what": "one cell of amorphous Y₀.₇Pr₀.₃O₁.₅", "formula": "Pr12Y28O60", "method": "Quenched from the melt with the learned potential PET-MAD, which also gave the vibrations, and relaxed with its cell in r²SCAN (our DFT code). The gap with vibrations is from one snapshot, so its difference from the gap at rest is noisy. A gap is at Γ. It passes over one filled level for every 20 anions, and up to as many empty ones that are spread over fewer than ten atoms. The optical permittivity is from r²SCAN in VASP.", "check_against_measurements": {"summary": "This method failed its check, against 20 barriers for holes by photoemission on MoS₂ and WS₂ of one or more layers. A change of insulator was 1.31 eV off (root mean square), where 0.5 was allowed and predicting no change gives 1.28. The values were 1.0 eV off, and the worst, one each of TiO₂ and ZnO, 2.5 eV. Three changes of channel on silica were 0.95 eV off, against 0.57. Six conduction edges by internal photoemission were from 0.4 eV too low to 1.4 eV too high. These figures are from before hydrogen was tethered to the anions in the melt. The channel's gap, which the barrier for electrons subtracts, is unchecked, as are the density, the permittivity and the bonds.", "properties": {}}, "known_limit": "Where our DFT code holds a lanthanide's 4f shell in the core, it uses pslibrary's PAW files with an added f projector. That projector was set by agreement with VASP, so a repeat in VASP isn't wholly independent.", "caveats": ["The learned potential treated Pr as La. DFT has Pr with its 4f shell in the core, so the edges leave out any 4f levels.", "By our own rule, a cell is partly crystallised if its cations' strongest Bragg peak is over half a perfect crystal's. Glassy ones have 0.15 to 0.4 of it, and some lie between.", "The hybrid's gaps of these glasses can miss those of real films by about 2 eV either way. Silica's is 9.9 eV against a measured 8.9 (Afanas'ev and Stesmans, 2000)."], "quench_ps": 13.8, "partly_crystallised": false, "density_g_cm3": 5.532, "optical_permittivity_zz": 3.988, "gap_ev": {"r2scan": 3.872, "hse06": 4.865, "dielectric_dependent_pbe0": 5.612, "dielectric_dependent_pbe0_with_vibrations": 5.471}, "cations": {"Pr": {"anions_around": 6.917, "median_bond_angstrom": 2.464}, "Y": {"anions_around": 6.214, "median_bond_angstrom": 2.289}}, "largest_force_left_ev_angstrom": 0.024, "structure_from_learned_potential": {"lattice_angstrom": [[11.679, 0.0, 0.0], [0.0, 11.679, 0.0], [0.0, 0.0, 11.679]], "sites_fractional": [["Y", 0.1186, 0.8877, 0.5489], ["Y", 0.3683, 0.5236, 0.185], ["O", 0.5769, 0.2597, 0.9788], ["Pr", 0.6577, 0.75, 0.3299], ["Pr", 0.603, 0.0173, 0.1749], ["O", 0.1765, 0.7028, 0.5101], ["Y", 0.4231, 0.2032, 0.8934], ["Pr", 0.9151, 0.4673, 0.4992], ["O", 0.2666, 0.2988, 0.869], ["O", 0.8088, 0.2475, 0.0101], ["Y", 0.5614, 0.5993, 0.6492], ["O", 0.9658, 0.7693, 0.9414], ["Y", 0.3278, 0.5828, 0.4735], ["Pr", 0.1542, 0.0468, 0.2811], ["O", 0.792, 0.0921, 0.4808], ["O", 0.7073, 0.7712, 0.9395], ["O", 0.9552, 0.8751, 0.67], ["Y", 0.9333, 0.1207, 0.0486], ["O", 0.6815, 0.4691, 0.714], ["O", 0.9795, 0.0514, 0.8713], ["Y", 0.6159, 0.9887, 0.5281], ["Y", 0.59, 0.435, 0.8803], ["Y", 0.0635, 0.8832, 0.8285], ["O", 0.1708, 0.4485, 0.56], ["O", 0.1669, 0.8521, 0.2365], ["O", 0.7333, 0.6695, 0.1525], ["O", 0.7493, 0.3459, 0.4867], ["O", 0.5472, 0.9294, 0.3552], ["Y", 0.3493, 0.0394, 0.6347], ["O", 0.9751, 0.7181, 0.1729], ["Y", 0.138, 0.1586, 0.831], ["O", 0.7794, 0.6088, 0.4519], ["Pr", 0.414, 0.2632, 0.4098], ["O", 0.1467, 0.0293, 0.677], ["Pr", 0.886, 0.536, 0.1484], ["Y", 0.128, 0.6056, 0.6679], ["Y", 0.0867, 0.7004, 0.3346], ["Y", 0.3331, 0.6594, 0.8458], ["O", 0.1914, 0.7617, 0.7587], ["Y", 0.3155, 0.3919, 0.6955], ["O", 0.7769, 0.4012, 0.2527], ["O", 0.9882, 0.3022, 0.409], ["Y", 0.8795, 0.9572, 0.373], ["Y", 0.6954, 0.1213, 0.9051], ["Pr", 0.3679, 0.8388, 0.3054], ["Y", 0.5737, 0.6682, 0.0341], ["O", 0.2578, 0.6185, 0.0223], ["O", 0.9396, 0.597, 0.666], ["O", 0.2184, 0.4112, 0.1495], ["O", 0.5223, 0.1499, 0.5481], ["O", 0.7603, 0.8978, 0.2364], ["O", 0.2215, 0.2145, 0.3564], ["O", 0.7795, 0.0068, 0.0297], ["O", 0.0452, 0.0332, 0.4478], ["O", 0.7443, 0.8622, 0.4751], ["O", 0.4862, 0.3171, 0.7649], ["O", 0.7106, 0.0017, 0.7429], ["Y", 0.5962, 0.866, 0.8058], ["Pr", 0.8804, 0.0735, 0.6782], ["O", 0.9546, 0.0895, 0.2344], ["O", 0.3677, 0.5806, 0.6612], ["Y", 0.3601, 0.9445, 0.9804], ["O", 0.7599, 0.2315, 0.7622], ["O", 0.6644, 0.1822, 0.2419], ["O", 0.5152, 0.4897, 0.0549], ["O", 0.5149, 0.3829, 0.2648], ["Y", 0.6418, 0.3403, 0.1331], ["Y", 0.8195, 0.2318, 0.3491], ["O", 0.9745, 0.8075, 0.4386], ["O", 0.2733, 0.6509, 0.2977], ["O", 0.5187, 0.601, 0.8383], ["O", 0.504, 0.4081, 0.5331], ["O", 0.2981, 0.2248, 0.6021], ["O", 0.4487, 0.795, 0.9282], ["O", 0.5116, 0.6459, 0.4582], ["O", 0.6965, 0.7287, 0.6993], ["O", 0.532, 0.0305, 0.935], ["O", 0.492, 0.9159, 0.6541], ["Pr", 0.6288, 0.479, 0.3914], ["Y", 0.8299, 0.8237, 0.0755], ["O", 0.1753, 0.9072, 0.9838], ["O", 0.0512, 0.2576, 0.9721], ["O", 0.3164, 0.0637, 0.8329], ["O", 0.3206, 0.4362, 0.3632], ["Y", 0.63, 0.2955, 0.6309], ["O", 0.3893, 0.9861, 0.162], ["Y", 0.8446, 0.7488, 0.5753], ["Pr", 0.8966, 0.3493, 0.8659], ["Y", 0.1271, 0.7504, 0.0675], ["Pr", 0.8238, 0.6387, 0.8421], ["O", 0.4916, 0.7109, 0.1973], ["O", 0.0145, 0.248, 0.7144], ["O", 0.2786, 0.9641, 0.4664], ["O", 0.7491, 0.4947, 0.9633], ["Pr", 0.1123, 0.2062, 0.5404], ["O", 0.0147, 0.5263, 0.3275], ["O", 0.9883, 0.5026, 0.9718], ["Y", 0.1634, 0.431, 0.9739], ["Y", 0.1484, 0.3887, 0.3182], ["O", 0.2093, 0.5114, 0.8076]]}, "structure_after_r2scan": {"lattice_angstrom": [[11.438, 0.425, 0.235], [0.425, 11.784, -0.084], [0.235, -0.084, 11.468]], "sites_fractional": [["Y", 0.1203, 0.8894, 0.5406], ["Y", 0.3425, 0.513, 0.1548], ["O", 0.5666, 0.2707, 0.963], ["Pr", 0.6687, 0.7556, 0.3422], ["Pr", 0.5868, 0.0024, 0.1822], ["O", 0.207, 0.7107, 0.5043], ["Y", 0.4283, 0.2019, 0.8708], ["Pr", 0.9021, 0.4561, 0.5388], ["O", 0.2692, 0.3038, 0.8815], ["O", 0.7994, 0.2263, 0.0144], ["Y", 0.5917, 0.6167, 0.6304], ["O", 0.9804, 0.7972, 0.956], ["Y", 0.3556, 0.552, 0.4589], ["Pr", 0.1718, 0.0425, 0.2547], ["O", 0.7643, 0.1051, 0.4845], ["O", 0.7054, 0.7535, 0.9585], ["O", 0.9671, 0.8697, 0.6744], ["Y", 0.9441, 0.1019, 0.0446], ["O", 0.7206, 0.4763, 0.712], ["O", 0.9641, 0.0688, 0.8538], ["Y", 0.6165, 0.9816, 0.5504], ["Y", 0.576, 0.4421, 0.8566], ["Y", 0.0675, 0.8981, 0.8287], ["O", 0.2018, 0.4544, 0.5367], ["O", 0.1745, 0.8475, 0.2565], ["O", 0.7505, 0.6479, 0.1769], ["O", 0.7518, 0.3472, 0.4816], ["O", 0.5409, 0.9331, 0.3786], ["Y", 0.3454, 0.0263, 0.6412], ["O", 0.989, 0.709, 0.1797], ["Y", 0.1431, 0.1714, 0.8195], ["O", 0.7566, 0.6036, 0.4811], ["Pr", 0.4314, 0.2327, 0.3798], ["O", 0.1473, 0.0186, 0.6833], ["Pr", 0.916, 0.522, 0.1676], ["Y", 0.1465, 0.6227, 0.6662], ["Y", 0.1009, 0.6875, 0.3381], ["Y", 0.3506, 0.6487, 0.8579], ["O", 0.2003, 0.762, 0.7763], ["Y", 0.3155, 0.3896, 0.6881], ["O", 0.7932, 0.3772, 0.2405], ["O", 0.9954, 0.3026, 0.4209], ["Y", 0.8791, 0.957, 0.3723], ["Y", 0.6966, 0.1037, 0.9063], ["Pr", 0.3747, 0.8272, 0.3311], ["Y", 0.586, 0.6427, 0.064], ["O", 0.2275, 0.6197, 0.0224], ["O", 0.9559, 0.6009, 0.6713], ["O", 0.1522, 0.4405, 0.1573], ["O", 0.5003, 0.1394, 0.5579], ["O", 0.7625, 0.899, 0.2416], ["O", 0.2289, 0.208, 0.352], ["O", 0.7847, 0.9958, 0.0344], ["O", 0.0102, 0.0397, 0.4783], ["O", 0.7569, 0.8657, 0.4822], ["O", 0.491, 0.322, 0.7421], ["O", 0.7002, 0.9924, 0.7434], ["Y", 0.5886, 0.8445, 0.8224], ["Pr", 0.88, 0.0709, 0.6672], ["O", 0.9549, 0.0906, 0.2393], ["O", 0.3936, 0.5656, 0.6572], ["Y", 0.3502, 0.9591, 0.9967], ["O", 0.7462, 0.2215, 0.7545], ["O", 0.5899, 0.2001, 0.2424], ["O", 0.4458, 0.524, 0.9833], ["O", 0.5482, 0.4903, 0.1895], ["Y", 0.655, 0.3342, 0.112], ["Y", 0.8449, 0.2306, 0.3527], ["O", 0.9847, 0.8076, 0.436], ["O", 0.2965, 0.6384, 0.2904], ["O", 0.5534, 0.6347, 0.8187], ["O", 0.5045, 0.3889, 0.4911], ["O", 0.2733, 0.2116, 0.6559], ["O", 0.4226, 0.7997, 0.9391], ["O", 0.5145, 0.6525, 0.4411], ["O", 0.7134, 0.7379, 0.7009], ["O", 0.5282, 0.0286, 0.9626], ["O", 0.4884, 0.897, 0.6653], ["Pr", 0.6402, 0.4769, 0.3678], ["Y", 0.8306, 0.8114, 0.0798], ["O", 0.1459, 0.9682, 0.0292], ["O", 0.0427, 0.2593, 0.9678], ["O", 0.3152, 0.0606, 0.8413], ["O", 0.343, 0.4086, 0.3186], ["Y", 0.6297, 0.2704, 0.6048], ["O", 0.3679, 0.0016, 0.186], ["Y", 0.8621, 0.749, 0.5811], ["Pr", 0.8784, 0.3292, 0.8655], ["Y", 0.127, 0.7736, 0.0739], ["Pr", 0.8099, 0.613, 0.8412], ["O", 0.5275, 0.7818, 0.1891], ["O", 0.0033, 0.2587, 0.697], ["O", 0.2692, 0.9805, 0.4638], ["O", 0.7144, 0.4749, 0.9748], ["Pr", 0.1223, 0.1849, 0.5324], ["O", 0.0055, 0.5312, 0.3638], ["O", 0.9575, 0.5015, 0.9552], ["Y", 0.1432, 0.441, 0.9641], ["Y", 0.1522, 0.3893, 0.3394], ["O", 0.2095, 0.5129, 0.7996]]}, "run_times": ["r²SCAN and HSE06 on the channel in our DFT code, 2 runs (3 to 12 atoms): 8 to 30 s each on 16 vCPUs (AMD EPYC, Intel Xeon).", "melt, quench and vibrations of the glass with PET-MAD, 6 runs (100 atoms): 1,886 to 2,289 s each on 4 vCPUs (AMD EPYC).", "r²SCAN relaxation of the glass in our DFT code, 6 runs (100 atoms): 121 to 597 s each on 16 vCPUs (AMD EPYC, Intel Xeon).", "levels of the glass in our DFT code, once with HSE06 and twice with dielectric-dependent PBE0, 6 runs (100 atoms): 239 to 420 s each on 16 vCPUs (AMD EPYC, Intel Xeon).", "melt and quench of the film with PET-MAD, 16 runs (112 atoms): 1,310 to 2,266 s each on 4 vCPUs (AMD EPYC).", "relaxation of the sheet on the film with PET-MAD and D3, 16 runs (148 atoms): 244 to 1,147 s each on 4 vCPUs (AMD EPYC, Intel Xeon).", "r²SCAN+rVV10 relaxation of the stack in our DFT code, 16 runs (148 atoms): 97 to 391 s each on 16 vCPUs (AMD EPYC, Intel Xeon)."]}